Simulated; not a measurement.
{"formula": "Ba2AgGa2", "space_group": "C2/m", "property": "relaxed structure and formation energy", "method": {"name": "r²SCAN", "program": "dft", "known_error": "On alloys and other crystals with few anions or none in our tests, it missed measured formation enthalpies by 0.05 eV per atom and volumes by 1.5% on average. Its competing phases and elements may have used any of our builds. Put on one zero, their energies agreed within 0.13 meV per atom in nine of ten, but about one magnetic run in fifty ended in another state."}, "notes": ["A learned potential took the relaxation's first steps, and DFT finished it. No distortion of lower symmetry was looked for, except any that an order of spins or orbitals brings, so the crystal may be unstable against one.", "The hull is built from a list of measured and predicted phases of these elements, in the same method. Most of those were relaxed by a learned potential and then loosely by DFT, which in a few left the potential's cell as it was.", "In our tests the cohesive energies of 22 transition metals missed by 0.4 eV per atom on average, and a compound carries its elements' errors in proportion.", "The states at the Fermi level are averaged over about 0.1 eV.", "A label such as Ba1 counts that element's sites, in the structure's order.", "The formation energy is relative to bcc Ba, fcc Ag and α-Ga.", "Our list of phases has no other structure of this formula, so none was compared."], "structure": {"cell": {"a": 11.967, "b": 4.947, "c": 11.888, "beta": 115.52}, "sites": [["Ba", "4i", 0.1012, 0, 0.3862], ["Ba", "4i", 0.2903, 0, 0.8484], ["Ag", "4i", 0.4279, 0, 0.1746], ["Ga", "4i", 0.0436, 0, 0.9243], ["Ga", "4i", 0.407, 0, 0.3993]], "relaxed_in": "r²SCAN", "before_relaxation": {"source": "a calculated one from the Alexandria database", "space_group": "C2/m", "cell": {"a": 12.028, "b": 4.971, "c": 12.022, "beta": 116.03}, "sites": [["Ba", "4i", 0.0999, 0, 0.3866], ["Ba", "4i", 0.2911, 0, 0.8458], ["Ag", "4i", 0.4236, 0, 0.1724], ["Ga", "4i", 0.0472, 0, 0.9255], ["Ga", "4i", 0.4032, 0, 0.3973]]}}, "values": {"formation_energy_eV_per_atom": -0.395, "energy_above_hull_meV_per_atom": 61, "cohesive_energy_eV_per_atom": 2.92, "band_gap_eV": 0.0, "states_at_fermi_level_per_eV_per_atom": 0.55, "unenhanced_sommerfeld_coefficient_mJ_per_K2_per_mol_of_atoms": 1.31, "density_g_per_cm3": 5.46, "volume_Å3_per_atom": 31.76, "magnetic_order": "none", "dimensions_of_bonding": 3, "is_polar": false, "nearest_neighbours_Å": {"Ga–Ga": 2.44, "Ag–Ga": 2.79, "Ba–Ga": 3.33}, "neighbours": {"Ba1": "6 Ga at 3.33 to 3.60 Å, 2 Ag at 3.50 Å and 6 Ba at 4.22 to 4.34 Å", "Ba2": "7 Ga at 3.44 to 3.79 Å, 4 Ag (2 at 3.50 and 2 at 3.52 Å) and 3 Ba (1 at 4.30 and 2 at 4.32 Å)", "Ag": "3 Ga (1 at 2.79 and 2 at 2.82 Å) and 6 Ba (4 at 3.50 and 2 at 3.52 Å)", "Ga1": "1 Ga at 2.44 Å, 2 Ag at 2.82 Å and 6 Ba at 3.33 to 3.71 Å", "Ga2": "1 Ga at 2.47 Å, 1 Ag at 2.79 Å (Ga–Ga–Ag 121°) and 7 Ba at 3.44 to 3.79 Å"}, "lowest_mixture_of_other_formulas": [{"formula": "Ba5Ga6", "space_group": "P6_3/mcm", "share_of_atoms": 0.55, "formation_energy_eV_per_atom": -0.515, "structure_is_from": "the Materials Project"}, {"formula": "BaAg2", "space_group": "P6/mmm", "share_of_atoms": 0.3, "formation_energy_eV_per_atom": -0.291, "structure_is_from": "the Materials Project"}, {"formula": "BaGa2", "space_group": "P6/mmm", "share_of_atoms": 0.15, "formation_energy_eV_per_atom": -0.577, "structure_is_from": "the Materials Project"}], "energy_above_that_mixture_meV_per_atom": 61}, "notes_on_the_results": {"notes": ["The BaAg₂ in the mixture lies 7 meV per atom below a measured form, which is in space group Imma (COD 2009180).", "No moments survive from a start with parallel spins."]}, "run_times": {"relaxation_and_ground_state": ["The learned potential PET-MAD, first guess at the structure, which DFT may not use (10 atoms): 19 s on 4 vCPUs (AMD EPYC).", "r²SCAN single point, 2 runs (10 atoms): 11 s (120 k-points, light settings) and 32 s (30 k-points, spin-polarised) on 4 vCPUs (AMD EPYC).", "r²SCAN single point, 2 runs (10 atoms): 13 s (288 k-points) and 13 s (120 k-points, spin-polarised, light settings) on 16 vCPUs (AMD EPYC).", "r²SCAN relaxation (10 atoms, 128 k-points, 7 steps): 22 s on 16 vCPUs (AMD EPYC).", "r²SCAN single point with band energies (10 atoms, 144 k-points, bands at 241 k-points): 23 s on 16 vCPUs (AMD EPYC).", "Together these used 23 vCPU-minutes."]}}